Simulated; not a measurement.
{"formula": "InHfF6", "space_group": "Fm-3m", "property": "Bader charges", "method": {"name": "r²SCAN, with Bader's analysis of the density", "program": "our DFT code", "known_error": "In our tests on over 100 crystals, our DFT code's and VASP's mean charges of an element differed by 0.01 e in the median, and by about 0.3 e at most, in perchlorates, where our DFT code's match a calculation with all the electrons."}, "notes": ["A Bader charge is not an oxidation state: in a salt it's usually smaller, and in an alloy it also counts how the atoms share the space.", "Our own script averages the atoms' charges, and gives any maximum of the density on a bond between two like atoms of a non-metal or metalloid to those atoms.", "The values leave out spin–orbit coupling.", "The remaining notes are on the crystal's structure and ground state.", "r²SCAN can choose the wrong magnetic order, or give one to a crystal that really has none."], "caution": "The crystal's structure or ground state is in some doubt; see the notes after the results.", "values": {"mean_charges_e": {"In": 1.71, "Hf": 2.92, "F": -0.77}, "mean_basin_volumes_Å3": {"In": 17.5, "Hf": 9.8, "F": 17.6}}, "structure": {"cell": {"a": 8.618}, "sites": [["In", "4a", 0, 0, 0], ["Hf", "4b", 0.5, 0.5, 0.5], ["F", "24e", 0.2675, 0, 0]], "relaxed_in": "r²SCAN", "starting_structure": "a calculated one from the Alexandria database"}, "ground_state": {"method": "r²SCAN", "program": "our DFT code", "energy_above_hull_meV_per_atom": 166, "magnetic_order": "antiferromagnetic"}, "notes_on_the_results": {"notes": ["The basins leave out 17% of the cell, where the density is under 0.001 electrons per bohr³.", "The remaining notes are on the crystal's structure and ground state.", "Where a spin is spread over several atoms, as here, the gap in r²SCAN was typically about half of HSE06's in our tests."]}, "run_times": {"this_property": ["Our DFT code, r²SCAN single point with Bader charges (16 atoms, 256 k-points, spin-polarised): 31 s on 16 vCPUs (AMD EPYC)."]}}